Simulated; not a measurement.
{"formula": "Ti6N5", "space_group": "C2/m", "property": "electric field gradients and quadrupole couplings", "method": {"name": "r²SCAN", "program": "dft", "known_error": "In our tests on 74 crystals, 83 quadrupole couplings of various elements lay typically 10% from the measured ones, and within 25% four times in five, though small ones can be far off."}, "notes": ["The gradients are for atoms at rest. Vzz is the tensor's principal value of largest size. A coupling is the size of eQVzz/h, for the isotope's tabulated quadrupole moment Q (Stone, IAEA, INDC(NDS)-0833, 2021). A site's number counts its element's sites in the structure's order."], "caution": "Some of these results are doubtful; see the notes after them.", "structure": {"cell": {"a": 5.183, "b": 8.963, "c": 5.183, "beta": 109.57}, "sites": [["Ti", "4i", 0.2375, 0, 0.7619], ["Ti", "8j", 0.2418, 0.1747, 0.2465], ["N", "2a", 0, 0, 0], ["N", "4g", 0, 0.3343, 0], ["N", "4h", 0, 0.1655, 0.5]], "relaxed_in": "r²SCAN", "starting_structure": "a calculated one, made by putting other elements into a structure from the Materials Project or the Crystallography Open Database and relaxing it with the learned potential PET-OMat"}, "values": {"sites": {"Ti1": {"Vzz_1e21_V_per_m2": 1.12, "asymmetry": 0.34, "isotope": "49Ti", "quadrupole_coupling_size_MHz": 6.67, "highest_NQR_line_MHz": 1.41}, "Ti2": {"Vzz_1e21_V_per_m2": 1.51, "asymmetry": 0.08, "isotope": "49Ti", "quadrupole_coupling_size_MHz": 9.02, "highest_NQR_line_MHz": 1.93}, "N1": {"Vzz_1e21_V_per_m2": -0.6, "asymmetry": 0.73, "Vzz_axis": "towards a neighbouring Ti", "isotope": "14N", "quadrupole_coupling_size_MHz": 0.299, "highest_NQR_line_MHz": 0.279}, "N2": {"Vzz_1e21_V_per_m2": 0.35, "asymmetry": 0.46, "Vzz_axis": "at 72° to its shortest bond (to Ti)", "isotope": "14N", "quadrupole_coupling_size_MHz": 0.171, "highest_NQR_line_MHz": 0.148}, "N3": {"Vzz_1e21_V_per_m2": -0.24, "asymmetry": 0.2, "Vzz_axis": "at 50° to its shortest bond (to Ti)", "isotope": "14N", "quadrupole_coupling_size_MHz": 0.118, "highest_NQR_line_MHz": 0.094}}}, "ground_state": {"method": "r²SCAN", "program": "dft", "energy_above_hull_meV_per_atom": 0, "magnetic_order": "none"}, "notes_on_the_results": {"notes": ["By Löwdin's projections, N1's p orbital along the axis of Vzz holds 1.41 electrons, and the two across it 1.43 each on average; N2's p orbital along the axis of Vzz holds 1.43 electrons, and the two across it 1.42 each on average; N3's p orbital along the axis of Vzz holds 1.43 electrons, and the two across it 1.43 each on average. These counts move charge from anions to cations, so they compare only between sites with like neighbours, and to about 0.03 electron. In our tests an imbalance of under 0.2 electron followed the gradient poorly.", "At Ti1 and Ti2, a coarser mesh of k-points may change the gradient by up to a quarter, or by 0.04 × 10²¹ V/m² where it is small."]}, "run_times": {"this_property": ["r²SCAN single point with electric field gradients, 2 runs (11 atoms): 7 s (768 k-points) and 16 s (12×12×12 k-mesh) on 16 vCPUs (AMD EPYC).", "r²SCAN single point (11 atoms, 768 k-points): 11 s on 16 vCPUs (AMD EPYC).", "Together these used 9.1 vCPU-minutes."]}}